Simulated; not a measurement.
{"title": "Cl₂ breaking its Cl–Cl bond, on bare Cu₂O(111)", "sort": "an etchant's dissociation", "process": "chemical etching, by neutral molecules or atoms in a vacuum, with no ions, light or solvent", "equation": "the surface + Cl₂(g) → 2 Cl (each on 1 Cu), with the surface's Cu78–Cu90 formed, and Cu80–Cu81 and Cu80–Cu90 parted", "notation": "A star marks an atom that is bound to the rest of the solid, a dot a dangling bond, and (g) one molecule or atom in the gas.", "surface": "bare Cu₂O(111).", "molecules": ["Cl₂, chlorine"], "series": [{"series": "A molecule breaks one of its bonds on a bare surface (the surface: bare Cu₂O(111))", "what_changes": "the etchant", "here": "Cl₂"}, {"series": "A molecule breaks one of its bonds on a bare surface (the etchant: Cl₂)", "what_changes": "the surface and its site", "here": "bare Cu₂O(111)"}], "method": {"slab": "The slab was cut from the bulk crystal, with 4 trilayers, of which the lowest 2 are held. Its back is bare and relaxed. For this record DFT relaxed all but the 48 held atoms of the slab's 96 (Cu₆₄O₃₂), in a periodic cell of 11.96 by 11.96 Å at 120° (1.24 nm²) that is 25 Å high. The cell's sides and the held atoms' places were set beforehand, with our DFT code, another plane-wave PAW code.", "dft": "Plane-wave PAW DFT in VASP 6.6.1, with a cutoff of 500 eV, the Γ point alone, Gaussian smearing of 0.01 eV and a dipole correction. Each gas is one molecule in a box, at the same cutoff. The PAW datasets are VASP's Cl_h, Cu_GW and O_GW_new, whose projectors are applied in real space on slabs. Structures were converged on r²SCAN+rVV10's own forces, to 0.03 eV/Å unless a doubt says otherwise, by our optimiser, in which a learned potential only chooses the next point. Each energy is then a single point from a fresh start, with its total moment held at a whole number. Where a closed shell on a slab had orbitals that polarise easily, or a narrow gap, a start with opposed moments was tried too, and a triplet if that won, if the gap was narrow or, in r²SCAN+rVV10, if one atom had filled and empty levels close together. A molecule with a small gap was tried at other total moments. Other methods began from r²SCAN+rVV10's moments, and on a slab kept an open shell's total. The lowest state is given, and that search can miss a lower one. The values in HSE06-D3(BJ), rev-vdW-DF2 and RPBE are such single points on r²SCAN+rVV10's structures, and not those methods' own minima or saddles. RPBE has no dispersion term, so can put a state that dispersion binds, as it does a large adsorbed molecule, far too high. Short launches in RPBE start each run, seed its spins, and print the charges of r²SCAN+rVV10's orbitals, which they then hold still. Their energies and forces, of which VASP can warn, aren't used. HSE06's exact exchange is on VASP's coarser grid (PRECFOCK = Fast), which by an estimate puts about 1% of such cases off by 0.02 to 0.05 eV, or over 10% of a small value.", "search": "Paths were searched with the potential PET-MAD (PET-MAD-S 1.6, learned from r²SCAN without spin), with D3(BJ) added. From 2 choices of reacting atoms it relaxed 80 poses with the bonds half made, tried to climb from 16 of them to saddles, and drove the bonds from 10 other starts, and found 10 paths, repeats included. One of the lowest paths was then tried in DFT. A lower path, or another reaction altogether, may exist. Any barrier between the gas and the path's start wasn't searched for in DFT. Beside those counts, a second search from 40 new starts, with another learned potential, offered DFT no further path. The lowest product was sought from poses of the whole gas, and then by 109 relaxations in another learned potential, with the fragments set down at random sites or as in like cases' products. DFT relaxed 2 of the forms that those searches gave. The times that are listed leave out those searches' runs on the potentials.", "zero_point_terms": "They are harmonic, from the vibrations of 9 atoms at and around the reacting bonds, with all the others held. DFT's are from central differences of 0.03 Å, which soften the turning of an X–H, so that a free H₂'s or HF's reads up to about 200i cm⁻¹. "}, "known_errors": ["This sort of step hasn't been checked against measurements. Where 17 saddles from the same search were set against experiments, mostly for small molecules on silicon and metals, r²SCAN+rVV10's energy from the gas was off by 0.38 eV on average (70% of their mean size), and too low in 16. These checks, and any counts of repeated searches, are from calculations in our DFT code, another code. The quickest 26 of 28 steps that were searched afresh in both codes had the same sort of outcome, though in one a search found only a part of the path. Their r²SCAN+rVV10 barriers and other energies differed by a mean 0.018 eV (under 2%), and by at most 0.05 eV but for two reaction energies (0.13 and 0.28 eV), whose searches probably found different products. The other 2 weren't compared.", "In a random 44 steps with a whole barrier, a harder search from another seed moved that by a mean 0.04 eV (3%), and lowered no highest saddle by over 0.05 eV, but in two it found only a barrier 0.3 or 0.5 eV (5 or 48%) higher. Of eight with a partial or stray path, it lowered one by 1.05 eV (75% of those barriers' mean). Of 11 with no barrier, it gave a saddle in one. ", "Energies are electronic ones, extrapolated to no smearing, with no zero-point, thermal or entropy terms and no spin–orbit coupling. They hold for this slab and coverage, and the slab's size wasn't varied for this case."], "doubts": ["Some of these results are doubtful; see the notes after them."], "reacting_bonds": {"mechanism_searched": "One Cl–Cl bond parts. The halves were drawn towards open atoms of the surface, but are free to end anywhere, or to part further.", "site_and_mechanism": "with Cl drawn to Cu and Cl to O", "bonds_to_break": ["Cl97–Cl98"], "pairs_that_the_search_drew_together": ["Cu77–Cl97", "O94–Cl98"]}, "outcome": "No barrier was found along this path. DFT followed it downhill to the reacted state. It starts 0.24 eV below the reactants apart, with the gas's nearest atom 3.5 Å from one of the surface's. The product's fragments have taken electrons from the slab's valence band, which all but closes its gap. Semilocal DFT tends to spread such holes out, and so probably puts this product too low.", "values": [{"quantity": "barrier from the path's start to its end", "definition": "No saddle was found, in r²SCAN+rVV10. The other methods didn't test that.", "eV": {"r²SCAN+rVV10": 0.0}}, {"quantity": "reaction energy", "definition": "The energy of the path's end less that of the reactants apart. It's negative where the step releases energy. The product is the minimum in which this path ends, and may not be the lowest.", "eV": {"r²SCAN+rVV10": -4.38, "HSE06-D3(BJ)": -3.54, "rev-vdW-DF2": -3.81, "RPBE": -3.12}, "agreement": "The slab's 3 methods with dispersion agree on the sign, and span 0.84 eV, or 19% of r²SCAN+rVV10's value. RPBE, without dispersion, has the same sign as r²SCAN+rVV10.", "zero_point_term_to_add_eV": {"r²SCAN+rVV10": 0.03}}], "notes": ["A separate search over sites and conformers found no product of this equation alone that lies more than 0.05 eV below this path's.", "HSE06-D3(BJ)'s values, and any that build on them, are less sure for the path's end, where r²SCAN+rVV10's gap is under 0.3 eV, since exact exchange on so few k-points can open a false gap."], "states": {"about": "All of these are r²SCAN+rVV10's, unless a key names another method. An atom's number is its place in the cell, and a bonded neighbour is any atom within about 1.3 times the sum of the covalent radii, which at a saddle can be a mere contact. Energies count from the surface before the step, with any arriving gas far away. An atom's moment is that within its Voronoi cell. A slab's gap and edges are those of the whole thin slab at its k-points, surface states and underside included, so they aren't the material's own. Where a molecule has no bound empty level, its LUMO is a state of its box. The dipole is the whole cell's, and is positive where its positive end is on top. Bader's charges are from VASP's smooth valence density, in basins that critic2 found, and in tests lay up to 0.23 e from those of our DFT code (about 6% of Si's, and 10% of H's). ", "in_order": [{"state": "the surface before the step", "is": "a minimum", "bonded_neighbours_Å": {"Cu77": "O69 1.91, Cu86 2.38, Cu58 2.46, Cu84 2.51, Cu89 2.66, Cu64 2.76", "O94": "Cu86 1.80, Cu82 1.80, Cu89 1.80"}, "bader_charges_e": {"Cu77": 0.31, "O94": -1.04}, "gap_eV": {"r²SCAN+rVV10": 0.88, "HSE06-D3(BJ)": 2.05}, "band_edges_from_the_vacuum_eV": {"r²SCAN+rVV10": {"highest_filled": -5.2, "lowest_empty": -4.31}, "HSE06-D3(BJ)": {"highest_filled": -5.84, "lowest_empty": -3.79}}, "dipole_e_Å": 0.02}, {"state": "the arriving gas", "is": "a molecule of Cl₂", "lengths_Å": {"Cl97–Cl98": 1.99}, "bonded_neighbours_Å": {"Cl97": "Cl98 1.99", "Cl98": "Cl97 1.99"}, "bader_charges_e": {"Cl97": 0.0, "Cl98": 0.0}, "homo_lumo_gap_eV": {"r²SCAN+rVV10": 3.5, "HSE06-D3(BJ)": 4.8}}, {"state": "the path's start", "is": "no minimum, but the point from which DFT's free relaxation began, as the potential's search placed it", "energy_eV": -0.24, "lengths_Å": {"Cl97–Cl98": 1.99, "Cu77–Cl97": 3.58, "O94–Cl98": 3.72}}, {"state": "the path's end", "is": "a minimum", "energy_eV": -4.38, "lengths_Å": {"Cl97–Cl98": 5.94, "Cu77–Cl97": 2.08, "O94–Cl98": 6.2}, "bonded_neighbours_Å": {"Cu77": "O69 1.85, Cl97 2.08, Cu86 2.66, Cu85 2.81", "O94": "Cu82 1.78, Cu89 1.79, Cu86 1.81", "Cl97": "Cu77 2.08", "Cl98": "Cu80 2.08"}, "bader_charges_e": {"Cu77": 0.53, "O94": -1.04, "Cl97": -0.55, "Cl98": -0.55, "sum over the atoms from the gas": -1.09}, "moments_muB": {"cell": 0.0, "Cu87": 0.13, "Cu86": -0.13}, "gap_eV": {"r²SCAN+rVV10": 0.14, "HSE06-D3(BJ)": 0.69}, "dipole_e_Å": -0.62, "other_bonds_since_the_reactants": "Cu77–Cu85, Cu78–Cu90, Cu80–Cu88 and Cu80–Cl98 formed, and Cu61–Cu80, Cu77–Cu84, Cu78–Cu92, Cu80–Cu81 and Cu80–Cu90 parted"}]}, "structures": {"about": "Positions in Å of the reacting groups and the atoms that hold them, with the vacuum along +z. The minima and saddles are r²SCAN+rVV10's. The slab is periodic in its plane, so two bonded atoms may be printed a cell apart.", "the path's start": "Cu58 7.22 9.90 11.31; O69 5.72 10.68 12.13; Cu77 6.17 9.43 13.50; Cu80 2.42 4.19 13.42; Cu82 10.45 7.55 13.92; Cu84 4.45 7.61 13.91; Cu85 4.11 12.74 13.91; Cu86 7.49 7.50 13.98; Cu89 8.70 9.96 13.92; O94 8.97 8.31 14.60; Cl97 6.57 9.24 17.04; Cl98 8.23 9.18 18.14", "the path's end": "Cu58 7.24 9.83 11.44; O69 5.72 10.69 12.06; Cu77 5.83 10.29 13.86; Cu80 2.84 5.11 13.86; Cu82 10.23 7.63 13.77; Cu84 4.08 7.68 14.03; Cu85 4.08 12.48 14.07; Cu86 7.29 8.06 13.83; Cu89 8.86 10.45 13.76; O94 8.91 8.73 14.26; Cl97 5.80 9.50 15.79; Cl98 8.79 14.74 15.80"}, "notes_on_the_results": {"doubts": ["This is the stoichiometric face, whose singly bonded Cu have sunk sideways, 1.6 Å from their sites, and move easily. A face without them may be more stable, and wasn't tried."]}, "run_times": ["search for the step's paths with the learned potential PET-MAD and D3(BJ) (98 atoms): 735 s on 16 vCPUs (AMD EPYC).", "starts for a second search with the learned potential PET-MAD and D3(BJ) (98 atoms): 334 s on 8 vCPUs (AMD EPYC).", "searches for saddles and their ends with a learned potential, and not DFT (98 atoms): 28 s on one shared H100.", "r²SCAN+rVV10 relaxation in VASP, with the learned potential PET-MAD choosing the steps, 5 runs (96 to 98 atoms): 1,013 to 5,108 s each on 32 vCPUs (AMD EPYC, Intel Xeon).", "r²SCAN+rVV10 single point in VASP, after a rough start in RPBE, 9 runs (96 to 98 atoms): 1,801 to 7,182 s each on 32 vCPUs (AMD EPYC, Intel Xeon).", "r²SCAN+rVV10 relaxation of a molecule in VASP, with the learned potential PET-MAD choosing the steps (2 atoms): 92 s on 8 vCPUs (AMD EPYC).", "r²SCAN+rVV10 single point of a molecule in VASP, after a rough start in RPBE (2 atoms): 130 s on 8 vCPUs (AMD EPYC).", "r²SCAN+rVV10 search for saddles and their ends in VASP, with the learned potential PET-MAD choosing the steps, 2 runs (98 atoms): 20,046 to 23,785 s each on 32 vCPUs (AMD EPYC).", "rev-vdW-DF2 single point of a molecule in VASP, after a rough start in RPBE (2 atoms): 137 s on 8 vCPUs (AMD EPYC).", "RPBE single point of a molecule in VASP, after a rough start in RPBE (2 atoms): 50 s on 8 vCPUs (AMD EPYC).", "HSE06-D3(BJ) single point of a molecule in VASP, after a rough start in RPBE (2 atoms): 31 s on 8 vCPUs (AMD EPYC).", "rev-vdW-DF2 single point in VASP, after a rough start in RPBE (96 atoms): 1,150 s on 16 vCPUs (Intel Xeon).", "RPBE single point in VASP, after a rough start in RPBE (96 atoms): 627 s on 16 vCPUs (Intel Xeon).", "HSE06-D3(BJ) single point in VASP, after a rough start in RPBE, 2 runs (96 to 98 atoms): 4,339 to 7,096 s each on 32 vCPUs (AMD EPYC).", "rev-vdW-DF2 single point in VASP, after a rough start in RPBE (98 atoms): 1,477 s on 32 vCPUs (AMD EPYC).", "RPBE single point in VASP, after a rough start in RPBE (98 atoms): 2,298 s on 32 vCPUs (AMD EPYC).", "r²SCAN+rVV10 force constants by finite differences in VASP, 2 runs (96 to 98 atoms): 3,886 to 22,020 s each on 32 vCPUs (AMD EPYC).", "r²SCAN+rVV10 force constants by finite differences in VASP (2 atoms): 271 s on 8 vCPUs (AMD EPYC)."]}